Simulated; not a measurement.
{"formula": "Pb(IO3)2", "space_group": "Pbcn", "property": "refractive index and optical absorption", "method": {"name": "r²SCAN+rVV10 by independent particles, moved to HSE06's gap, without excitons, local fields, phonons or spin–orbit coupling", "program": "dft", "known_error": "In our tests on 54 crystals with direct gaps over 1.2 eV, it missed the refractive index measured below the gap by 3% on average, while Abbe numbers were about a quarter too high, and absorption near the edge was often only half the measured."}, "notes": ["Local fields would lower the index and the absorption most for light polarised perpendicular to its chains. If p, d or f levels of Pb and I form a band edge, spin–orbit coupling mixes them, which can brighten a weak or forbidden transition, though not one that parity forbids, and can shrink the spread between polarisations.", "The onsets share the error of HSE06's gap. In our tests on 150 semiconductors to which it gave 1 to 4 eV, HSE06 missed the measured gap by 0.3 eV on average, and was up to about 1 eV too narrow in ionic ones.", "In our tests on five halides of Tl or Pb, HSE06's gap with the coupling was 0.4 to 1.0 eV narrower than the measured one.", "The remaining notes are on the crystal's structure and ground state.", "The gap in r²SCAN+rVV10 is typically 20 to 30% too narrow, by our tests.", "With spin–orbit coupling a gap in r²SCAN+rVV10 is usually too narrow, so it needn't be nearer the real one than the gap without."], "caution": "Some of these results are doubtful; see the notes after them.", "values": {"refractive_index_at_long_wavelengths": 2.18, "electronic_permittivity": 4.74, "refractive_index_at_589_nm": 2.25, "refractive_index_at_589_nm_by_polarisation": {"along a": 2.23, "along b": 2.28, "along c": 2.25}, "birefringence_at_long_wavelengths": 0.042, "birefringence_at_589_nm": 0.051, "abbe_number": 22, "onset_of_direct_absorption_at_1_per_μm_eV": 4.11, "onset_above_band_gap_eV": 0.32, "onset_of_direct_absorption_at_10_per_μm_eV": 4.54, "direct_absorption_at_589_nm_per_μm": 0, "efficiency_of_an_ideal_solar_cell_0.5_μm_thick_by_direct_absorption_percent": 0.0}, "structure": {"cell": {"a": 16.692, "b": 5.52, "c": 6.013}, "sites": [["Pb", "4c", 0, 0.2464, 0.25], ["I", "8d", 0.1625, 0.2445, 0.7028], ["O", "8d", 0.0695, 0.1024, 0.6037], ["O", "8d", 0.113, 0.4057, 0.9312], ["O", "8d", 0.2087, 0.0059, 0.3538]], "relaxed_in": "r²SCAN+rVV10", "starting_structure": "a calculated one from the Materials Project"}, "ground_state": {"method": "r²SCAN+rVV10", "program": "dft", "energy_above_hull_meV_per_atom": 0, "magnetic_order": "none"}, "notes_on_the_results": {"notes": ["Every transition is moved up by 0.80 eV, which makes the least direct gap 3.95 eV, as in HSE06. The band gap in HSE06 is 3.79 eV, and without phonons nothing is absorbed between the two.", "The transition across r²SCAN+rVV10's least direct gap, at Γ, is forbidden or nearly so: its Kane energy 2|p|²/m is under 0.01 eV. The first transition at that point whose mean Kane energy is 1 eV or more lies 0.29 eV higher.", "Some polarisation reaches 1 per μm at 4.07 eV, and at 4.36 eV all of them do, a spread of 0.28 eV. By axis, it is first reached at 4.07 eV along a, 4.08 eV along b and 4.36 eV along c.", "Up to 11 eV, the mean ε₂, smoothed by 0.1 eV, has peaks of 6.5 at 5.5 eV and 5.0 at 9.2 eV.", "Spin–orbit coupling, which is left out, narrows the least direct gap by 0.12 eV, and may move the onsets by as much.", "The remaining notes are on the crystal's structure and ground state.", "The ground state's band edges weren't searched for again with spin–orbit coupling, so its gap with that may be too wide."]}, "run_times": {"this_property": ["HSE06 single point with band energies (36 atoms, 18 k-points, bands at 8 k-points): 62 s on 16 vCPUs (AMD EPYC).", "r²SCAN+rVV10 single point with independent-particle optics (36 atoms, 32 k-points, 16-point k-mesh for the optics, 283 bands, k·p interpolation between the k-points): 51 s on 16 vCPUs (AMD EPYC).", "r²SCAN+rVV10 single point with independent-particle optics (36 atoms, 32 k-points, 1 k-point for the optics, 59 empty bands): 25 s on 16 vCPUs (AMD EPYC).", "Together these used 37 vCPU-minutes."]}}